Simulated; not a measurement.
{"formula": "UNi2B2C", "space_group": "I4/mmm", "property": "electric field gradients and quadrupole couplings", "method": {"name": "r²SCAN", "program": "our DFT code", "known_error": "In our tests on 74 crystals, none a known magnet or with a U, 83 quadrupole couplings lay typically 10% from the measured ones, but small ones can be far off, and in four salts with nearly degenerate d orbitals Fe's Mössbauer splittings were mostly 1.6 to 3 times too large."}, "notes": ["The gradients are for atoms at rest. Vzz is the tensor's principal value of largest size. A coupling is the size of eQVzz/h, for the isotope's tabulated quadrupole moment Q (Stone, IAEA, INDC(NDS)-0833, 2021).", "Spin–orbit coupling is left out, which can move the gradients at and beside U. In our tests it moved some heavy elements' by next to nothing, and Bi's in Bi₂Se₃ by over half.", "The gradient at Ni is less sure than the known error says. In our repeats of gradients over 0.3 × 10²¹ V/m² that passed our other checks, our DFT code's and VASP's sizes differed by over a quarter at 17 of 48 sites of Ni and 12 of 44 of Ir, against 4% of all others.", "The gradients are those of the magnetic state, whose order, uneven filling of the orbitals or slight distortion can give a site a gradient or an asymmetry that the structure's symmetry forbids. Where it makes a site's atoms differ, the largest is given. An NQR line leaves out the hyperfine field of that order, which would split it.", "The remaining notes are on the crystal's structure and ground state.", "A partly filled 5f shell has several states in r²SCAN, and a calculation can end in one that is up to 0.1 eV per atom above the lowest, with another gap and another ranking of the magnetic orders. In our tests, r²SCAN's volumes for metals with moments on uranium ran from 4% too small to 7% too large.", "DFT can miss strong correlation in the 5f bands of uranium, so the real states at the Fermi level may be quite different.", "r²SCAN can give a metal moments that are too large, or that the real one lacks, and can choose the wrong order."], "caution": "Some of these results are doubtful; see the notes after them.", "structure": {"cell": {"a": 3.521, "c": 10.411}, "sites": [["U", "2a", 0, 0, 0], ["Ni", "4d", 0, 0.5, 0.25], ["B", "4e", 0, 0, 0.3549], ["C", "2b", 0, 0, 0.5]], "relaxed_in": "r²SCAN", "starting_structure": "a calculated one from the Materials Project"}, "values": {"sites": {"U": {"Vzz_1e21_V_per_m2": null}, "Ni": {"Vzz_1e21_V_per_m2": 1.16, "asymmetry": 0.06, "isotope": "61Ni", "quadrupole_coupling_size_MHz": 4.56, "highest_NQR_line_MHz": 2.28}, "B": {"Vzz_1e21_V_per_m2": -0.9, "asymmetry": 0.08, "Vzz_axis": "along c (towards a neighbouring C)", "isotope": "11B", "quadrupole_coupling_size_MHz": 0.882, "highest_NQR_line_MHz": 0.441}, "C": {"Vzz_1e21_V_per_m2": -1.0, "asymmetry": 0.45}}}, "ground_state": {"method": "r²SCAN", "program": "our DFT code", "energy_above_hull_meV_per_atom": 0, "magnetic_order": "antiferromagnetic"}, "notes_on_the_results": {"notes": ["In 10²¹ V/m², Vzz comes out as +38.8 (asymmetry 0.09) at U. That isn't given as a value, since the f shell may be partly filled, and this calculation can't be relied on for which of its orbitals are filled.", "By Löwdin's projections, B's p orbital along the axis of Vzz holds 0.92 electrons, and the two across it 0.87 each on average. These counts move charge from anions to cations, so they compare only between sites with like neighbours, and to about 0.03 electron. In our tests an imbalance of under 0.2 electron followed the gradient poorly.", "At Ni and C, a coarser mesh of k-points may change the gradient by up to a quarter, or by 0.04 × 10²¹ V/m² where it is small.", "The remaining notes are on the crystal's structure and ground state.", "The ground state's moments on uranium are the spins alone, without the orbital moments that spin–orbit coupling brings. The real moments on uranium, and their order, may be quite different, and in many such metals they vanish.", "In its magnetic order, a distortion strains the crystal by up to 0.9%, which is averaged out in the structure that is given."]}, "run_times": {"this_property": ["Our DFT code, r²SCAN single point with electric field gradients, 2 runs (12 atoms, spin-polarised): 60 s (784 k-points) and 1.7 min (1,620 k-points) on 16 vCPUs (AMD EPYC).", "Our DFT code, r²SCAN single point (12 atoms, 784 k-points, spin-polarised): 56 s on 16 vCPUs (AMD EPYC).", "Together these used 58 vCPU-minutes."]}}